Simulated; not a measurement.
{"formula": "GaCrMoO6", "space_group": "P4_2nm", "property": "lattice thermal conductivity", "of": {"temperature_K": 600}, "method": {"name": "the phonons' Boltzmann equation with three-phonon, four-phonon and isotope scattering but none by spins, and wave-like tunnelling between branches, on forces from r²SCAN+U", "program": "The DFT code, phono3py 4.13 and FourPhonon 1.3, with our own scripts for the force constants", "known_error": "In our test of r²SCAN near 300 K on 7 crystals with such strongly damped phonons, it was typically a factor of 1.4 from the measured value, and mostly too low. None of those was a metal or a magnet, or held hydrogen."}, "notes": ["Cr and Mo are ordered here on sites with like surroundings, over which a real sample may mix them at random. The conductivity is the ordered model's. Scattering by disorder is left out, so the disordered alloy's may be several times lower, above all where it mixes unlike masses.", "The conductivity is a mean over directions, for the perfect lattice as it is at 0 K, whether or not that survives to this temperature.", "The force constants were fitted to the forces in 40 randomly displaced supercells, with Born charges found by perturbation theory with PBEsol+U, on the crystal as relaxed in that, with a U of 2.8 eV on Cr and 4.38 eV on Mo.", "The forces are those of the antiferromagnetic state that was calculated, at 0 K. Heat that the spins carry is left out, and so is their scattering of phonons. That scattering would lower the lattice's part, above all where the spins are disordered. In our test at 300 K, MnF₂, MnO and MnTe, and NiO and Fe₂O₃ with a U, came out at 0.7 to 1.4 times their measured conductivities, but Cr₂O₃ at 3.4 times.", "The strongest bonds set the cubic forces' share, which says little of a loosely held atom.", "The carriers' medians are weighted by the heat that each mode carries, and that of the free path needn't be the product of the other two. These medians follow whichever modes still carry the heat, so more scattering can raise them.", "Branches are counted from the lowest at each wavevector.", "The phonons' mesh has 405 wavevectors, and a listed mode's share of the heat is that of all its equivalent wavevectors together. The modes nearest Γ also stand for the longer waves that the mesh misses, so their shares, and those of the lowest frequencies, depend on the mesh.", "Tunnelling between branches is in the conductivity, and is left out of the shares of the heat and of the medians.", "The heat capacity and the diffusivity too are the vibrations' alone.", "Wavevectors q are in the reciprocal axes of the conventional cell.", "The remaining notes are on the crystal's structure and ground state.", "In our tests on oxides, the gap in r²SCAN with a U missed measured ones by 0.5 eV on average, and was about as often too wide as too narrow.", "r²SCAN+U can choose the wrong magnetic order, or give one to a crystal that really has none."], "caution": "Some of these results are doubtful; see the notes after them.", "structure": {"cell": {"a": 4.579, "c": 8.869}, "sites": [["Ga", "2a", 0, 0, 0], ["Cr", "2a", 0, 0, 0.3293], ["Mo", "2a", 0, 0, 0.6635], ["O", "4c", 0.1948, 0.1948, 0.8256], ["O", "4c", 0.1956, 0.1956, 0.5043], ["O", "4c", 0.2001, 0.2001, 0.1641]], "relaxed_in": "r²SCAN+U (U = 1 eV on Cr and 2.7 eV on Mo)", "starting_structure": "a calculated one from the Alexandria database"}, "values": {"conductivity_W_per_m_K": 4.4, "conductivity_by_axis_W_per_m_K": {"a": 4.6, "b": 4.6, "c": 4.1}, "isotopically_pure_conductivity_W_per_m_K": 4.5, "conductivity_in_100_nm_grains_W_per_m_K": 3.7, "conductivity_by_axis_within_one_100_nm_grain_W_per_m_K": {"a": 3.8, "b": 3.8, "c": 3.4}, "frequency_below_which_heat_is_carried_in_100_nm_grains_cm-1": {"50%": 111, "90%": 276}, "percent_of_heat_by_the_lowest_three_branches_in_100_nm_grains": 53, "lattice_thermal_diffusivity_mm2_per_s": 1.2, "isochoric_heat_capacity_MJ_per_m3_K": 3.67, "heat_carriers": {"median_free_path_nm": 13, "median_speed_km_per_s": 4.1, "median_lifetime_ps": 2.1, "percent_of_heat_capacity_that_carries_half_the_heat": 0.58}, "frequency_below_which_heat_is_carried_cm-1": {"50%": 87, "90%": 244}, "percent_of_heat_by_frequency_cm-1": {"0 to 50": 23, "50 to 100": 33, "100 to 150": 20, "150 to 200": 9, "200 to 250": 6, "250 to 300": 3, "300 to 350": 2, "over 350": 4}, "percent_of_heat_by_branch": {"1": 27, "2": 16, "3": 19, "4": 6, "5": 10, "6": 2, "7 to 54": 21}, "modes_that_carry_the_most_heat": [{"branch": 3, "at": "q = (1/9, 0, 0)", "equivalent_wavevectors": 4, "frequency_cm-1": 59, "speed_km_per_s": 7.1, "lifetime_ps": 10, "percent_of_heat": 6.3}, {"branch": 1, "at": "q = (1/9, 0, 1/5)", "equivalent_wavevectors": 8, "frequency_cm-1": 47, "speed_km_per_s": 4.1, "lifetime_ps": 17, "percent_of_heat": 5.6}, {"branch": 3, "at": "q = (0, 0, 1/5)", "equivalent_wavevectors": 2, "frequency_cm-1": 68, "speed_km_per_s": 8.8, "lifetime_ps": 11, "percent_of_heat": 4.8}, {"branch": 1, "at": "q = (1/9, 0, 0)", "equivalent_wavevectors": 4, "frequency_cm-1": 35, "speed_km_per_s": 4.3, "lifetime_ps": 20, "percent_of_heat": 4.3}, {"branch": 1, "at": "q = (1/9, 1/9, 0)", "equivalent_wavevectors": 4, "frequency_cm-1": 34, "speed_km_per_s": 2.9, "lifetime_ps": 38, "percent_of_heat": 3.2}, {"branch": 2, "at": "q = (1/9, 0, 0)", "equivalent_wavevectors": 4, "frequency_cm-1": 48, "speed_km_per_s": 5.8, "lifetime_ps": 6.7, "percent_of_heat": 2.8}, {"branch": 1, "at": "q = (2/9, 1/9, 0)", "equivalent_wavevectors": 8, "frequency_cm-1": 70, "speed_km_per_s": 6.0, "lifetime_ps": 4.7, "percent_of_heat": 2.7}, {"branch": 2, "at": "q = (1/9, 0, 1/5)", "equivalent_wavevectors": 8, "frequency_cm-1": 57, "speed_km_per_s": 5.1, "lifetime_ps": 5.0, "percent_of_heat": 2.6}], "heat_capacity_weighted_anharmonic_linewidth_percent_of_frequency": 5.3, "cubic_forces_at_classical_thermal_displacements_percent_of_harmonic": 20, "four_phonon_percent_of_heat_carrying_phonons_scattering": 11, "tunnelling_percent_of_conductivity": 22}, "ground_state": {"method": "r²SCAN+U", "program": "dft", "energy_above_hull_meV_per_atom": 45, "magnetic_order": "antiferromagnetic"}, "notes_on_the_results": {"notes": ["The conductivity would be 9% higher without four-phonon scattering, and 1% higher in the relaxation-time approximation.", "Our own correction for the longest sound waves, which phono3py's mesh samples poorly, gives 12% of the conductivity.", "The grains' walls are taken to scatter every phonon. The conductivity in grains includes 0.98 W/(m K) of tunnelling, which was calculated again with the walls' scattering added to the modes' widths. The values by axis within one grain include tunnelling.", "Tunnelling isn't calculated again for the mean values without four-phonon scattering and with one isotope of each element, but is held at 0.98 W/(m K).", "By the fitted force constants, the lowest optical mode at Γ is 81 cm⁻¹, moving the atoms mostly perpendicular to c, with 51% of its kinetic energy on Mo and 39% on Ga; and the lowest mode of the waves that double the cell, at Z, is 63 cm⁻¹, moving the atoms mostly perpendicular to c, with 43% of its kinetic energy on Mo, 29% on Ga, 18% on O and 10% on Cr. A mode can be low because its atoms are heavy, so these shares needn't show which atom is held most loosely.", "At 600 K its phonons are strongly damped. Heat then also shifts their frequencies, which is left out, and can change the value by a third or more.", "A separate calculation of its harmonic spectrum, by frozen waves, found no imaginary mode at its own wavevectors."]}, "run_times": {"this_property": ["Drawing of randomly displaced supercells: 2 s on 4 vCPUs (AMD EPYC).", "r²SCAN+U single point, 44 runs (spin-polarised): from 26 s (108 atoms, 2×2×2 k-mesh) to 7.5 min (180 atoms, 12 k-points) on 16 vCPUs, summing to 80 min.", "PBEsol+U single point (36 atoms, 32 k-points, spin-polarised): 24 s on 4 vCPUs (Intel Xeon).", "PBEsol+U single point (36 atoms, 147 k-points, spin-polarised): 23 s on 16 vCPUs (Intel Xeon).", "PBEsol+U relaxation (36 atoms, 32 k-points, spin-polarised, 6 steps): 17 s on 16 vCPUs (Intel Xeon).", "PBEsol+U single point with band energies, 2 runs (36 atoms, 147 k-points, spin-polarised): 23 s (bands at 10 k-points) and 42 s (bands at 39 k-points) on 16 vCPUs.", "PBEsol+U DFPT permittivity and Born charges with their ground state (36 atoms, 75 k-points, further k-points of its own for the field's response, spin-polarised): 55 s on 16 vCPUs (AMD EPYC).", "phono3py and FourPhonon, phonon Boltzmann transport with three-phonon scattering and randomly sampled four-phonon processes, after a fit of force constants to given forces (18 atoms, 405 three-phonon q-points): 2.0 min on 16 vCPUs (AMD EPYC).", "Together these used 23 vCPU-hours."]}}